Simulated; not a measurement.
{"formula": "BaSc2Bi2S", "space_group": "P4/mmm", "property": "surface energy and work function", "of": {"face": "(1 0 1)", "terminations": ["ScS, with Bi at 0.94 Å beneath it as cut", "Bi, with BaSc at 1.08 Å beneath it as cut"]}, "method": {"name": "r²SCAN+rVV10 on a slab", "program": "dft", "known_error": "In our r²SCAN tests, work functions were 0.2 eV too low on average and up to 0.7 (37 faces of 16 crystals), and five elements' mean surface energies within 21% of measurement; compounds' are untested."}, "notes": ["The surface stress is rough: in our test on one face of a metal, it went from 0.8 to 1.9 N/m with the mesh and the thickness.", "The cut breaks 9.4 Ba–Bi (3.85 Å), 4.7 Sc–Bi (3.11 Å), 4.7 Sc–Sc (3.47 Å), 2.3 Ba–S (3.59 Å), 2.3 Bi–Bi (3.35 Å) and 2.3 Sc–S (2.45 Å) bonds per nm², for the two new faces together.", "The slab's two sides differ, so its energy and stress are their means, and any pair of numbers is in the order of the terminations.", "The slab is bare and stoichiometric. A learned potential (PET-OMat) chose its cut and starting positions, from which r²SCAN+rVV10 relaxed it, with its middle held. A reconstruction may have been missed, and no other thickness was tried.", "The values leave out spin–orbit coupling."], "structure": {"cell": {"a": 4.905, "c": 7.188}, "sites": [["Ba", "1a", 0, 0, 0], ["Sc", "2e", 0, 0.5, 0.5], ["Bi", "2h", 0.5, 0.5, 0.233], ["S", "1b", 0, 0, 0.5]], "relaxed_in": "r²SCAN+rVV10", "starting_structure": "a calculated one from the Alexandria database", "slab": {"atoms": 24, "thickness_A": 16.2, "surface_cell": {"a": 4.91, "b": 8.7, "gamma": 90.0}}}, "values": {"mean_surface_energy_J_per_m2": 0.65, "work_function_eV": [3.5, 3.65], "mean_tensile_surface_stress_averaged_over_directions_N_per_m": 1.3, "outer_atoms_move_out_from_slab_middle_A": [{"Sc": -0.22, "S": 0.06}, {"Bi": -0.13}]}, "ground_state": {"method": "r²SCAN+rVV10", "program": "dft", "energy_above_hull_meV_per_atom": 11, "magnetic_order": "none"}, "notes_on_the_results": {"notes": ["Another cut of this face gives 0.64 J/m²."]}, "run_times": {"this_property": ["The learned potential PET-OMat, first guess at the structure, which DFT may not use (6 atoms): 5 s on 4 vCPUs (AMD EPYC).", "The learned potential PET-OMat, screening and relaxations of candidate slabs, 3 runs (at most 112 atoms): from 59 s (1 face) to 2.7 min (12 faces) on 16 vCPUs (AMD EPYC), summing to 4.8 min.", "r²SCAN+rVV10 relaxation in a fixed cell, 5 runs (cell with vacuum): from 23 s (36 atoms, 24 k-points, 5 steps) to 3.3 min (48 atoms, 24 k-points, 7 steps) on 16 vCPUs, summing to 8.4 min.", "r²SCAN+rVV10 single point, 9 runs: from 8 s (6 atoms, 1,344 k-points) to 2.0 min (36 atoms, 48 k-points, cell with vacuum) on 16 vCPUs, summing to 8.1 min.", "Together these used 5.7 vCPU-hours.", "These runs were for 5 cuts of its faces together."]}}